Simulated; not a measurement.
{"formula": "Tl3Ce2BiS6", "space_group": "C2/m", "property": "band gap", "method": {"name": "HSE06, without phonons or spin–orbit coupling", "program": "dft", "known_error": "We have no test on such magnets, and in our tests on 44 magnetic insulators of 3d metals HSE06 missed the measured gap by 0.7 eV on average."}, "notes": ["Spin–orbit coupling, which is left out, may narrow this gap.", "In our tests on 266 insulators with bismuth, it took 0.45 eV off the gap in the median, and up to 1.7.", "HSE06 with spin–orbit coupling isn't set up here for magnets.", "Coordinates of k are in the reciprocal axes of the conventional cell.", "The remaining notes are on the crystal's structure and ground state.", "r²SCAN leaves the 4f electron of trivalent Ce at the Fermi level, which can make an insulator a metal. A partly filled 4f shell has several states in r²SCAN, and a calculation can end in one that is up to 0.1 eV per atom above the lowest.", "The ground state's two gaps alone don't show whether spin–orbit coupling has inverted the bands.", "r²SCAN+rVV10 can choose the wrong magnetic order, or give one to a crystal that really has none."], "caution": "The crystal's structure or ground state is in some doubt; see the notes after the results.", "structure": {"cell": {"a": 7.212, "b": 12.489, "c": 7.755, "beta": 108.06}, "sites": [["Tl", "2a", 0, 0, 0], ["Tl", "4g", 0, 0.3323, 0], ["Ce", "4h", 0, 0.1666, 0.5], ["Bi", "2d", 0, 0.5, 0.5], ["S", "4i", 0.2383, 0, 0.7097], ["S", "8j", 0.235, 0.3342, 0.7076]], "relaxed_in": "r²SCAN+rVV10", "starting_structure": "a calculated one from the Alexandria database"}, "values": {"band_gap_eV": 1.83, "gap_type": "indirect", "valence_top_at": "zone-boundary point k = (0, 0, 0.5)", "conduction_bottom_at": "zone-boundary point k = (0, 1, 0)", "least_direct_gap_eV": 2.46, "least_direct_gap_at": "zone-boundary point k = (0, 1, 0)", "band_gap_with_spin_orbit_eV": null}, "ground_state": {"method": "r²SCAN+rVV10", "program": "dft", "energy_above_hull_meV_per_atom": 1, "band_gap_eV": 0.43, "band_gap_with_spin_orbit_eV": 0.1, "magnetic_order": "antiferromagnetic", "kind_of_order_is_decided_in_this_method": false}, "notes_on_the_results": {"notes": ["The remaining notes are on the crystal's structure and ground state.", "The magnetic order is undecided, since the lowest states are too close to rank with confidence.", "The gap depends on the order: in r²SCAN+rVV10 and on the same k-points, another state, with a net moment of 2.0 μB per formula unit, has a gap that is 0.07 eV narrower."]}, "run_times": {"this_property": ["HSE06 single point with band energies, with its SCF unconverged (12 atoms, 3×3×3 k-mesh, bands at 6 k-points, spin-polarised): 92 s on 16 vCPUs (Intel Xeon).", "HSE06 single point with band energies (12 atoms, 3×3×3 k-mesh, bands at 6 k-points, spin-polarised): 7.5 min on 16 vCPUs (Intel Xeon).", "Together these used 2.4 vCPU-hours."]}}